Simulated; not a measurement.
{"material": "amorphous Ga₆₆Sn₁₉Si₁₅ oxide", "family": "amorphous oxide semiconductors", "design": {"base": "Ga", "second": "Sn", "second_percent": 19, "third": "Si", "third_percent": 15, "fourth": null, "fourth_percent": 0}, "nominal_atomic_percent": {"Ga": 24.72, "O": 62.55, "Si": 5.62, "Sn": 7.12}, "method": "One cell of this glass, which learned potentials quenched from the melt and DFT then relaxed. One cell's values scatter about the glass's. Springs kept the hot anions from pairing. So fast a quench leaves more disorder than a real glass has, and the composition may really crystallise or unmix. VASP then calculated the cells in r²SCAN+rVV10 at one k-point, without spin. A cell counts as relaxed if no force is over 0.15 eV/Å. A learned potential proposes how the ions follow a strain or a field, and directions in which it slides are pinned. That can leave one cell's modulus a fifth too high. The moduli are Voigt's averages, an upper bound. Neighbours are counted within 1.32 times the cation's usual distance to its three nearest anions, and their means are over the cations. The mean bond length averages each kind of bond's median. The formation energy is from the elements' crystals and molecules, whose runs had their own cutoff and k-meshes, with no correction. The electrons' responses are plain r²SCAN's. The spectrum is of independent electrons on a finer mesh, with the empty bands raised by HSE06's shift. Tauc's line is fitted where α is 30,000 to 200,000 per cm, and no gap is given where it ends well below the cells' lowest transitions. The index is at 633 nm, from ε∞ in a finite field, with that spectrum's dispersion.", "check_against_measurements": {"summary": "Against measurements on dense films and bulk glasses of oxides and oxynitrides, this method's mean error, and its root-mean-square error in a change, were: density 1% low and 5% (45 cases); Young's modulus 18% low and 21% (29 cases); index 1% high and 3% (34 cases); dielectric constant κ 3% low and 37% (76 cases); Tauc gap 13% low and 23% (31 cases, and 1 with no value). Over amorphous materials of all sorts, they were 1% high and 2% for 50 bond lengths, and 1% high and 13% for 53 coordination numbers. No formation energy or thermal conductivity was compared.", "properties": {"density": {"bar": "met", "least_change_taken_as_resolved": "12%"}, "Young's modulus": {"bar": "missed, with an error in a change of 21% (23% among films), against a bar of 11% and 64% for predicting no change", "least_change_taken_as_resolved": "26%"}, "refractive index": {"bar": "missed, with an error in a change of 4.1% among films, against a bar of 3.5% and 19% for predicting no change", "least_change_taken_as_resolved": "7%"}, "dielectric constant κ": {"bar": "missed, with an error in a change of 37% (45% among films), against a bar of 15% and 90% for predicting no change", "least_change_taken_as_resolved": "57%"}, "mean bond length": {"bar": "missed, with an error in a change of 2.7% among films, against a bar of 2% and 22% for predicting no change", "least_change_taken_as_resolved": "4%"}, "mean coordination number": {"bar": "missed, with an error in a change of 13% (15% among films), against a bar of 10% and 69% for predicting no change", "least_change_taken_as_resolved": "17%"}}}, "atoms_in_the_cell": {"Ga": 24, "O": 60, "Si": 5, "Sn": 7}, "density_g_per_cm3": 5.054, "youngs_modulus_gpa": 120.324, "mean_coordination": 4.806, "mean_bond_length_angstrom": 1.901, "formation_energy_ev_per_atom": -2.079, "bulk_modulus_gpa": 96.431, "shear_modulus_gpa": 46.564, "failures": [], "structure_from_the_learned_potential": {"cubic_cell_side_angstrom": 10.607, "positions_angstrom": {"Ga": [[2.235, 7.247, 10.063], [6.52, 2.677, 8.915], [8.985, 9.465, 1.616], [4.276, 1.729, 0.712], [9.936, 6.668, 0.079], [4.164, 6.964, 7.843], [10.488, 1.268, 0.748], [4.769, 3.914, 6.574], [8.885, 3.716, 0.195], [4.242, 8.674, 4.81], [2.022, 1.417, 2.726], [7.023, 10.059, 9.602], [7.831, 1.006, 6.828], [7.127, 1.367, 1.382], [7.084, 7.259, 0.524], [8.375, 6.126, 5.625], [6.392, 10.204, 3.762], [6.833, 8.392, 6.749], [7.074, 5.641, 8.674], [10.268, 9.616, 9.326], [3.239, 4.198, 2.704], [1.418, 9.022, 1.624], [1.298, 3.974, 10.461], [8.718, 6.003, 2.696]], "O": [[0.633, 2.069, 7.276], [7.401, 9.879, 7.858], [1.072, 2.466, 1.332], [6.077, 1.214, 4.595], [3.459, 5.994, 9.302], [6.99, 6.673, 2.306], [8.748, 9.824, 10.372], [5.758, 4.279, 8.041], [9.076, 7.657, 1.518], [5.937, 9.416, 5.478], [3.554, 5.338, 6.623], [2.199, 2.728, 9.39], [3.482, 10.348, 4.955], [0.949, 7.734, 2.799], [10.441, 9.434, 7.586], [3.025, 8.029, 0.993], [5.544, 4.089, 4.877], [0.623, 8.442, 10.442], [6.962, 2.886, 2.367], [8.644, 7.891, 6.443], [10.593, 10.331, 1.791], [3.538, 2.503, 6.318], [8.699, 10.446, 5.701], [0.039, 8.886, 5.016], [10.255, 3.682, 9.53], [3.539, 2.409, 2.329], [0.265, 4.369, 6.203], [0.386, 0.737, 9.64], [1.475, 6.69, 5.178], [7.46, 4.071, 9.791], [5.355, 0.611, 1.731], [8.41, 2.065, 8.265], [2.378, 0.37, 8.101], [3.112, 8.447, 8.853], [8.858, 2.001, 0.863], [9.655, 6.591, 4.213], [5.188, 8.914, 3.1], [4.756, 10.12, 7.805], [3.53, 7.667, 6.228], [3.797, 0.049, 10.286], [0.904, 5.928, 10.127], [6.064, 1.798, 7.172], [2.615, 10.376, 2.087], [8.376, 5.18, 7.244], [4.849, 4.963, 2.197], [8.433, 2.57, 5.747], [6.166, 8.886, 0.228], [9.473, 5.123, 1.262], [7.742, 10.462, 2.505], [4.018, 6.745, 4.087], [5.945, 6.119, 10.272], [8.334, 6.844, 9.739], [2.642, 4.573, 4.4], [1.201, 1.835, 4.242], [6.601, 1.162, 10.133], [7.874, 4.895, 4.035], [4.888, 3.061, 10.271], [6.671, 6.838, 5.271], [6.02, 7.171, 7.893], [2.646, 4.684, 0.982]], "Si": [[0.431, 7.506, 4.284], [1.415, 1.564, 8.612], [3.004, 6.191, 5.306], [9.613, 9.226, 6.223], [3.497, 10.03, 8.77]], "Sn": [[9.57, 3.481, 7.428], [7.154, 2.95, 4.302], [4.43, 9.448, 1.313], [4.482, 4.948, 0.119], [4.677, 0.723, 6.156], [1.661, 3.086, 5.638], [5.846, 5.843, 3.749]]}}, "structure_relaxed_by_dft": {"cubic_cell_side_angstrom": 10.58, "positions_angstrom": {"Ga": [[2.235, 7.212, 10.023], [6.492, 2.681, 8.903], [8.973, 9.449, 1.618], [4.254, 1.712, 0.711], [9.925, 6.658, 0.071], [4.167, 6.926, 7.828], [10.474, 1.26, 0.737], [4.758, 3.884, 6.567], [8.863, 3.702, 0.208], [4.222, 8.65, 4.784], [2.016, 1.399, 2.729], [6.989, 10.04, 9.562], [7.8, 1.005, 6.805], [7.109, 1.363, 1.378], [7.077, 7.259, 0.534], [8.37, 6.109, 5.617], [6.362, 10.191, 3.74], [6.826, 8.371, 6.715], [7.055, 5.646, 8.664], [10.227, 9.583, 9.282], [3.227, 4.186, 2.711], [1.422, 8.979, 1.615], [1.302, 3.963, 10.429], [8.706, 5.989, 2.691]], "O": [[0.619, 2.053, 7.248], [7.401, 9.864, 7.821], [1.077, 2.473, 1.327], [6.046, 1.229, 4.584], [3.457, 5.951, 9.279], [6.972, 6.67, 2.315], [8.717, 9.802, 10.345], [5.737, 4.289, 8.034], [9.059, 7.638, 1.52], [5.91, 9.407, 5.46], [3.541, 5.317, 6.62], [2.208, 2.716, 9.352], [3.447, 10.329, 4.931], [0.967, 7.675, 2.782], [10.439, 9.441, 7.539], [3.03, 7.986, 0.982], [5.528, 4.083, 4.869], [0.614, 8.402, 10.408], [6.954, 2.896, 2.354], [8.648, 7.876, 6.425], [0.01, 10.302, 1.794], [3.506, 2.488, 6.299], [8.666, 10.426, 5.653], [0.047, 8.885, 4.966], [10.225, 3.652, 9.497], [3.537, 2.394, 2.341], [0.251, 4.371, 6.201], [0.415, 0.713, 9.612], [1.464, 6.686, 5.202], [7.431, 4.076, 9.793], [5.344, 0.6, 1.751], [8.371, 2.053, 8.261], [2.395, 0.372, 8.047], [3.1, 8.422, 8.821], [8.835, 1.976, 0.848], [9.639, 6.578, 4.208], [5.176, 8.867, 3.085], [4.769, 10.091, 7.793], [3.537, 7.645, 6.215], [3.772, 0.046, 10.262], [0.904, 5.891, 10.065], [6.023, 1.815, 7.15], [2.625, 10.334, 2.084], [8.353, 5.17, 7.241], [4.849, 4.941, 2.203], [8.408, 2.569, 5.741], [6.138, 8.875, 0.222], [9.475, 5.108, 1.262], [7.734, 10.44, 2.51], [3.99, 6.716, 4.071], [5.918, 6.131, 10.263], [8.319, 6.842, 9.707], [2.614, 4.566, 4.407], [1.159, 1.85, 4.225], [6.554, 1.161, 10.11], [7.863, 4.881, 4.037], [4.871, 3.052, 10.247], [6.654, 6.835, 5.267], [6.018, 7.166, 7.883], [2.638, 4.681, 0.993]], "Si": [[0.44, 7.486, 4.272], [1.421, 1.551, 8.574], [2.99, 6.174, 5.308], [9.602, 9.22, 6.181], [3.494, 10.0, 8.742]], "Sn": [[9.534, 3.475, 7.432], [7.138, 2.95, 4.289], [4.419, 9.413, 1.309], [4.482, 4.934, 0.136], [4.647, 0.716, 6.14], [1.634, 3.082, 5.63], [5.829, 5.838, 3.748]]}}, "run_times": ["melt and quench on the learned potential PET-MAD-S 1.6 (with VASP's single points, to correct its pressure), 6 runs (96 to 104 atoms): 2,613 to 4,400 s each on 16 vCPUs (AMD EPYC, Intel Xeon).", "r²SCAN+rVV10 relaxation in VASP, 6 runs (96 to 104 atoms): 520 to 2,555 s each on 16 vCPUs (AMD EPYC, Intel Xeon).", "r²SCAN response to a field in VASP, 4 runs (96 to 104 atoms): 1,334 to 3,809 s each on 16 vCPUs (AMD EPYC, Intel Xeon).", "r²SCAN+rVV10 force constants in VASP, 4 runs (96 to 104 atoms): 1,231 to 2,002 s each on 16 vCPUs (AMD EPYC, Intel Xeon).", "r²SCAN+rVV10 elastic constants in VASP, 6 runs (96 to 104 atoms): 2,295 to 3,691 s each on 16 vCPUs (AMD EPYC, Intel Xeon).", "HSE06 levels in VASP, 4 runs (96 to 104 atoms): 237 to 389 s each on 16 vCPUs (AMD EPYC, Intel Xeon).", "r²SCAN optical spectrum in VASP, 4 runs (96 to 104 atoms): 1,483 to 2,828 s each on 16 vCPUs (AMD EPYC, Intel Xeon)."]}